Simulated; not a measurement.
{"formula": "Zr2AlC", "space_group": "R-3m", "property": "Bader charges", "method": {"name": "r²SCAN, with Bader's analysis of the density", "program": "our DFT code", "known_error": "In our tests on over 100 crystals, our DFT code's and VASP's mean charges of an element differed by 0.01 e in the median, and by about 0.3 e at most, in perchlorates, where our DFT code's match a calculation with all the electrons."}, "notes": ["A Bader charge is not an oxidation state: in a salt it's usually smaller, and in an alloy it also counts how the atoms share the space.", "Our own script averages the atoms' charges, and gives any maximum of the density on a bond between two like atoms of a non-metal or metalloid to those atoms.", "Electrons between the atoms, as in an electride, count as an atom's unless the density has a maximum there."], "caution": "The crystal's structure or ground state is in some doubt; see the notes after the results.", "structure": {"cell": {"a": 3.316, "c": 21.796}, "sites": [["Zr", "6c", 0, 0, 0.2249], ["Al", "3a", 0, 0, 0], ["C", "3b", 0, 0, 0.5]], "relaxed_in": "r²SCAN", "starting_structure": "a calculated one from the Alexandria database"}, "values": {"mean_charges_e": {"Zr": 1.58, "Al": -0.99, "C": -2.17}, "mean_basin_volumes_Å3": {"Zr": 14.4, "Al": 26.0, "C": 14.4}}, "ground_state": {"method": "r²SCAN", "program": "our DFT code", "energy_above_hull_meV_per_atom": 74, "magnetic_order": "none"}, "notes_on_the_results": {"notes": ["The remaining notes are on the crystal's structure and ground state.", "Another structure of this formula, one from the Materials Project in space group P6_3/mmc, lies 26 meV per atom below the crystal."]}, "run_times": {"this_property": ["Our DFT code, r²SCAN single point with Bader charges (4 atoms, 3,200 k-points): 12 s on 4 vCPUs (AMD EPYC)."]}}